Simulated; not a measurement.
{"formula": "SrTiO3", "space_group": "Pm-3m", "property": "the elastic constants, and the bulk, shear and Young's moduli", "method": {"name": "small strains, starting from the crystal as relaxed in BLYP", "program": "our DFT code", "run_in": "BLYP", "as_run": ["Our DFT code strained the relaxed crystal, in BLYP."], "in_general": "The cell is strained slightly along each independent direction, its atoms are relaxed, and the elastic constants are read from the stresses, in the ground state's own method and magnetic order. The moduli are Hill's means for a dense polycrystal at 0 K. They say how a perfect crystal gives at first, and nothing of when it yields or breaks. Our DFT code, VASP or ABINIT gives the forces and stresses, and our own scripts fit the constants to them. Outside our DFT code they also relax the atoms, and they correct VASP's stress for its cutoff."}, "notes": ["Our DFT code strained the relaxed crystal, in BLYP."], "values": {"bulk_modulus_in_GPa": 161, "shear_modulus_in_GPa": 103, "Young's_modulus_in_GPa": 254}, "structure": {"cell": {"a": 3.972}, "sites": [["Sr", "1a", 0, 0, 0], ["Ti", "1b", 0.5, 0.5, 0.5], ["O", "3c", 0, 0.5, 0.5]], "relaxed_in": "BLYP", "starting_structure": "a measured one from the Crystallography Open Database"}, "notes_on_the_results": {"notes": ["Elastic constants in GPa (atoms relaxed under strains of about 1%): C₁₁ = 290, C₁₂ = 96.7, C₄₄ = 107.", "A polycrystal, by Hill's mean: bulk modulus 161 GPa, shear modulus 103 GPa, Young's modulus 254 GPa, Poisson's ratio 0.24."]}, "run_times": {"this_calculation": ["Our DFT code, BLYP relaxation in a fixed cell for the elastic constants, 2 runs (5 atoms, 250 k-points, 1 step): 5 s each on 4 vCPUs (Intel Xeon)."]}}